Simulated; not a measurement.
{"formula": "ZnAuO2", "space_group": "P-1", "property": "effective masses", "method": {"name": "r²SCAN without spin–orbit coupling or phonons, as the bare bands' conductivity masses, averaged over each edge's carriers at 300 K", "program": "The DFT code and BoltzTraP2 26.3.1", "known_error": "We have no test on the edges of a gap that may lie between d levels, whose masses depend strongly on the functional."}, "notes": ["A carrier's mass is the harmonic mean over directions.", "The distance to the next band is the least at one k-point, among the states within 0.1 eV of the edge.", "Coordinates of k are in the reciprocal axes of the conventional cell.", "The remaining notes are on the crystal's structure and ground state.", "The gap of an oxide of Zn, Cd, In or tetravalent Sn in r²SCAN is often half the real one."], "caution": "Some of these results are doubtful; see the notes after them.", "values": {"electron_mass_mₑ": 0.44, "electron_masses_by_direction_mₑ": {"at 3° from the normal to the ab plane": 0.25, "at 3° from [1−10]": 0.43, "at 20° from [110]": 1.9}, "electron_density_of_states_mass_mₑ": 0.88, "effective_density_of_conduction_states_at_300_K_per_cm3": 2.1e+19, "conduction_bottom_at": "near k = (0.15, −0.37, 0.35)", "distance_to_the_next_conduction_band_eV": 2.19, "hole_mass_mₑ": 0.75, "hole_masses_by_direction_mₑ": {"at 7° from [110]": 0.35, "at 28° from the normal to the bc plane": 1.3, "at 12° from [011]": 2.5}, "hole_density_of_states_mass_mₑ": 1.2, "effective_density_of_valence_states_at_300_K_per_cm3": 3.4e+19, "valence_top_at": "zone-boundary point k = (0, 0, 0.5)", "distance_to_the_next_valence_band_eV": 0.67}, "structure": {"cell": {"a": 3.8, "b": 5.237, "c": 5.85, "alpha": 110.36, "beta": 108.85, "gamma": 97.42}, "sites": [["Zn", "2i", 0.2232, 0.774, 0.5128], ["Au", "1a", 0, 0, 0], ["Au", "1e", 0.5, 0.5, 0], ["O", "2i", 0.1253, 0.6533, 0.7833], ["O", "2i", 0.3682, 0.2042, 0.6325]], "relaxed_in": "r²SCAN", "starting_structure": "a calculated one from the Alexandria database"}, "ground_state": {"method": "r²SCAN", "program": "dft", "energy_above_hull_meV_per_atom": 86, "magnetic_order": "none"}, "notes_on_the_results": {"notes": ["The gap of these bands, 0.87 eV, is well under HSE06's with spin–orbit coupling, 1.70, so a light band's mass is probably too light."]}, "run_times": {"this_property": ["r²SCAN single point with band energies, 5 runs (8 atoms, 240 k-points): from 8 s to 12 s (both of those: bands at 320 k-points) on 16 vCPUs (Intel Xeon), summing to 52 s.", "r²SCAN single point with band energies (8 atoms, 240 k-points, bands at 1 k-point): 13 s on 4 vCPUs (Intel Xeon).", "BoltzTraP2, band interpolation and Boltzmann transport (8 atoms, 2 bands, 766 irreducible k-points): 16 s on 4 vCPUs (Intel Xeon).", "Together these used 16 vCPU-minutes."]}}